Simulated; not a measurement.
{"formula": "Cu2MgMn3O8", "space_group": "P4_332", "property": "effective masses", "method": {"name": "r²SCAN+U without spin–orbit coupling or phonons, as the bare bands' conductivity masses, averaged over each edge's carriers at 300 K", "program": "The DFT code and BoltzTraP2 26.3.1"}, "notes": ["The distance to the next band is the least at one k-point, among the states within 0.1 eV of the edge.", "A density-of-states mass is that of one band with both spins which would hold as many carriers.", "The moments are held in their order, which a real crystal may have lost at 300 K. Another order, even of nearly the same energy, can halve or double a heavy mass.", "These masses can depend strongly on the U, and with the same U two codes differed by a quarter in one of our tests. Real carriers in such a crystal may hop as small polarons, which are left out.", "Coordinates of k are in the reciprocal axes of the conventional cell.", "The remaining notes are on the crystal's structure and ground state.", "r²SCAN binds monovalent Cu in oxides too weakly against divalent Cu and the metal, by about 0.1 eV for each Cu atom in our test against measurement. So it makes Cu₂O unstable against CuO and Cu, though the real one is stable.", "r²SCAN+U can choose the wrong magnetic order, or give one to a crystal that really has none."], "caution": "Some of these results are doubtful; see the notes after them.", "values": {"electron_mass_mₑ": 2.1, "electron_density_of_states_mass_mₑ": 2.5, "effective_density_of_conduction_states_at_300_K_per_cm3": 9.7e+19, "conduction_bottom_at": "near k = (0.09, 0, 0)", "distance_to_the_next_conduction_band_of_its_spin_eV": 0.0, "distance_to_the_conduction_bottom_of_the_other_spin_eV": 1.32, "hole_mass_mₑ": 3.2, "hole_density_of_states_mass_mₑ": 3.7, "effective_density_of_valence_states_at_300_K_per_cm3": 1.8e+20, "valence_top_at": "near k = (0.09, 0, 0)", "distance_to_the_next_valence_band_of_its_spin_eV": 0.0, "distance_to_the_valence_top_of_the_other_spin_eV": 0.47}, "structure": {"cell": {"a": 8.292}, "sites": [["Cu", "8c", 0.5041, 0.5041, 0.5041], ["Mg", "4a", 0.125, 0.125, 0.125], ["Mn", "12d", 0.125, 0.6218, 0.6282], ["O", "8c", 0.3647, 0.3647, 0.3647], ["O", "24e", 0.1027, 0.877, 0.1083]], "relaxed_in": "r²SCAN+U (U = 1.7 eV on Mn)", "starting_structure": "a calculated one from the Materials Project"}, "ground_state": {"method": "r²SCAN+U", "program": "dft", "energy_above_hull_meV_per_atom": 4, "magnetic_order": "ferrimagnetic"}, "notes_on_the_results": {"notes": ["Three bands of one spin meet at the valence top, to within 5 meV.", "The gap of these bands, 0.17 eV, is well under HSE06's, 0.82, but HSE06 can overstate the gaps of such compounds, so either may be the nearer.", "The real crystal may be a metal, without these band edges.", "The remaining notes are on the crystal's structure and ground state.", "The crystal has moments on Cu, which has no U, and in our tests on such compounds so narrow a gap in r²SCAN+U was typically a seventh of HSE06's."], "on_the_method": {"known_error": "We have no test on magnets or on bands as narrow as its holes', whose masses depend strongly on the functional and the U, and whose real carriers often hop as small polarons."}}, "run_times": {"this_property": ["r²SCAN+U single point with band energies, 9 runs (56 atoms, 128 k-points, spin-polarised): from 32 s (bands at 2 k-points) to 7.1 min (bands at 160 k-points) on 16 vCPUs (AMD EPYC), summing to 35 min.", "BoltzTraP2, band interpolation and Boltzmann transport (56 atoms, 24 bands, 215 irreducible k-points): 10 s on 4 vCPUs (Intel Xeon).", "Together these used 9.4 vCPU-hours."]}}